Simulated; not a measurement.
{"formula": "BaEuAg2Te2F2", "space_group": "P4mm", "property": "magnetic ordering temperature, exchange couplings and magnons", "method": {"name": "r²SCAN+U (U = 5.4 eV on Eu) linear response, with a classical Monte Carlo", "program": "The DFT code and UppASD 6.0.2", "known_error": "It gave 0.5 to 2.9 times the measured one, and came within a quarter for none."}, "notes": ["These values belong to the calculated collinear order, which may well not be the real one, and another order would have others.", "The spins are turned slightly, with all the electrons free to relax, and the energy is mapped on E = −Σ J e·e over pairs of unit vectors, so a positive J favours parallel spins.", "The model leaves out anisotropy, which can hold a collinear order against a small gain.", "The Curie–Weiss temperature is much rougher than an ordering temperature, and can have the wrong sign where couplings compete.", "A coupling's neighbours are the number of such pairs that an atom of its first site has, on average.", "With the same couplings, quantum spins S would have mean-field and Curie–Weiss temperatures (S + 1)/S times as large as these classical ones.", "The model leaves out the spins' dipolar energy, which matters where they order at a few kelvin.", "With a U the couplings and magnons may still be too strong. Classical spins order too low, which can hide that in the temperature.", "The values leave out spin–orbit coupling.", "The remaining notes are on the crystal's structure and ground state.", "r²SCAN can make the volume of a compound of divalent Eu 5% too small.", "r²SCAN puts europium's filled 4f states too high, so the real gap may be much wider than r²SCAN's.", "The ground state's two gaps alone don't show whether spin–orbit coupling has inverted the bands.", "With spin–orbit coupling a gap in r²SCAN is usually too narrow, unless the bands are inverted, so it needn't be nearer the real one than the gap without.", "r²SCAN can choose the wrong magnetic order, or give one to a crystal that really has none."], "caution": "Some of these results are doubtful; see the notes after them.", "structure": {"cell": {"a": 4.415, "c": 9.727}, "sites": [["Ag", "2c", 0.5, 0, 0], ["Ba", "1a", 0, 0, 0.3666], ["Eu", "1b", 0.5, 0.5, 0.6508], ["Te", "1a", 0, 0, 0.8079], ["Te", "1b", 0.5, 0.5, 0.1936], ["F", "2c", 0.5, 0, 0.5195]], "relaxed_in": "r²SCAN", "starting_structure": "a calculated one from the Open Quantum Materials Database"}, "values": {"curie_temperature_K": null, "mean_field_temperature_K": null, "curie_weiss_temperature_K": -3.6, "model_keeps_the_order": false, "magnon_bandwidth_meV": null, "mean_spins_with_what_they_induce_μB": {"Eu": 7.0}, "chief_couplings": [{"pair": "Eu–Eu", "distance_Å": 4.41, "neighbours": 4, "J_meV": -0.1}, {"pair": "Eu–Eu", "distance_Å": 6.24, "neighbours": 4, "J_meV": -0.11}, {"pair": "Eu–Eu", "distance_Å": 8.83, "neighbours": 4, "J_meV": -0.02}]}, "ground_state": {"method": "r²SCAN", "program": "dft", "energy_above_hull_meV_per_atom": 19, "magnetic_order": "ferromagnetic", "kind_of_order_is_decided_in_this_method": false}, "notes_on_the_results": {"notes": ["Europium's couplings are weak, so they can be sensitive to the PAW data, to the U, and to the orbitals on which that acts, which here are orthogonalised pseudo-atomic ones.", "In this calculation it is an insulator.", "All of one atom's couplings add up to: Eu −0.92 meV. The model fades them out between 7 and 14 Å, and each sum is of the faded ones, though the chief couplings are given whole.", "Cooled in UppASD, the model ends in another collinear order, 0.65 meV per spin below this order. In that state the Eu–Eu pairs at 4.41 Å that are parallel in this order have a mean cosine of 0.00, and the Eu–Eu pairs at 6.24 Å that are parallel in this order have a mean cosine of −1.00.", "In a classical Monte Carlo (UppASD) the cooled state orders at 0.62 K, against 1.5 K in mean field. Since that state isn't the collinear order that was calculated, neither of its temperatures is given as a value. Couplings from small turns may not hold so far from the calculated order, so they suggest only that turning some spins would lower it. In one direction its order has next to no stiffness, since its layers or chains are hardly coupled or since couplings cancel, and a lone layer or chain of such spins never quite orders. So the Monte Carlo's figure is only an estimate: the temperature at which the order spreads across the finite sample that was simulated, or across one of its layers. Whether and where the real crystal orders would depend on its anisotropy and on quantum fluctuations, which are left out.", "The response is on a k-mesh of 147 points, with a smearing of 0.05 eV.", "The remaining notes are on the crystal's structure and ground state.", "Going by its formulas, the lowest mixture of competing phases holds more trivalent Eu than the crystal does. r²SCAN binds that ion too weakly, and so puts the crystal too low against that mixture.", "The magnetic order is undecided, since the lowest states are too close to rank with confidence.", "The gap depends on the order: in r²SCAN and on the same k-points, another state, with opposed spins and no net moment, has a gap that is 0.11 eV wider."]}, "run_times": {"this_property": ["r²SCAN+U single point (8 atoms, 72 k-points, spin-polarised, light settings): 22 s on 4 vCPUs (Intel Xeon).", "r²SCAN+U single point with exchange couplings (8 atoms, 147 k-points, spin-polarised): 3.9 min on 16 vCPUs (Intel Xeon).", "UppASD, classical Heisenberg Monte Carlo temperature scan with the model's ground state (1 spin and 39 couplings per cell, supercells of some thousands of spins): 2.2 min on 2 vCPUs (AMD EPYC).", "Together these used 68 vCPU-minutes."]}}